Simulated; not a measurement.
{"formula": "ThRuAsN", "space_group": "P4/nmm", "property": "Bader charges", "method": {"name": "r²SCAN, with Bader's analysis of the density", "program": "our DFT code", "known_error": "In our tests on over 100 crystals, our DFT code's and VASP's mean charges of an element differed by 0.01 e in the median, and by about 0.3 e at most, in perchlorates, where our DFT code's match a calculation with all the electrons."}, "notes": ["A Bader charge is not an oxidation state: in a salt it's usually smaller, and in an alloy it also counts how the atoms share the space.", "Our own script averages the atoms' charges, and gives any maximum of the density on a bond between two like atoms of a non-metal or metalloid to those atoms.", "Electrons between the atoms, as in an electride, count as an atom's unless the density has a maximum there.", "The values leave out spin–orbit coupling."], "structure": {"origin_choice": 2, "cell": {"a": 4.117, "c": 8.487}, "sites": [["Th", "2c", 0.25, 0.25, 0.3663], ["Ru", "2a", 0.75, 0.25, 0], ["As", "2c", 0.25, 0.25, 0.8494], ["N", "2b", 0.75, 0.25, 0.5]], "relaxed_in": "r²SCAN", "starting_structure": "a calculated one from the Alexandria database"}, "values": {"mean_charges_e": {"Th": 2.36, "Ru": -0.21, "As": -0.44, "N": -1.71}, "mean_basin_volumes_Å3": {"Th": 19.9, "Ru": 18.0, "As": 20.4, "N": 13.7}}, "ground_state": {"method": "r²SCAN", "program": "our DFT code", "energy_above_hull_meV_per_atom": 0, "magnetic_order": "none"}, "run_times": {"this_property": ["Our DFT code, r²SCAN single point with Bader charges (8 atoms, 576 k-points): 30 s on 4 vCPUs (Intel Xeon)."]}}